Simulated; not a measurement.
{"formula": "Zn2MoO4(SeO3)", "space_group": "P2_1", "property": "relaxed structure and ground state", "method": {"name": "AM05", "program": "VASP 6.6.1", "in_general": "The crystal is relaxed with density functional theory in VASP, a plane-wave PAW code, using AM05, a GGA functional, with spin. DFT starts from a learned potential's guess (PET-MAD or PET-OMat) where that lies near the starting structure, and from the starting structure too where the guess goes far. A few collinear magnetic orders are tried wherever a moment survives, and the relaxation keeps the starting symmetry unless such an order lowers it. All this is at 0 K, for perfectly ordered crystals, without zero-point energy, spin–orbit coupling, a Hubbard U or long-range dispersion forces. VASP gives the energies, forces and stresses, and our own optimiser moves the atoms and the cell, with the stress corrected for the finite cutoff."}, "values": {"volume_Å3_per_atom": 14.32, "density_g_per_cm3": 4.4, "band_gap_eV": 3.77, "least_direct_gap_eV": 3.79, "magnetic_order": "none"}, "structure": {"cell": {"a": 5.131, "b": 8.516, "c": 7.317, "beta": 99.67}, "sites": [["Zn", "2a", 0.0389, 0, 0.2709], ["Zn", "2a", 0.432, 0.1708, 0.9712], ["Mo", "2a", 0.4224, 0.6646, 0.4839], ["Se", "2a", 0.0333, 0.8704, 0.8893], ["O", "2a", 0.1655, 0.3379, 0.9438], ["O", "2a", 0.2115, 0.6984, 0.8894], ["O", "2a", 0.207, 0.5237, 0.5531], ["O", "2a", 0.2587, 0.845, 0.4434], ["O", "2a", 0.2499, 0.9815, 0.0459], ["O", "2a", 0.2939, 0.1844, 0.3393], ["O", "2a", 0.4857, 0.1033, 0.7275]], "relaxed_in": "AM05", "starting_structure": "a measured one from the Crystallography Open Database", "before_relaxation": {"space_group": "P2_1", "cell": {"a": 5.181, "b": 8.324, "c": 7.154, "beta": 98.41}, "sites": [["Zn", "2a", 0.0326, 0, 0.2727], ["Zn", "2a", 0.4387, 0.1808, 0.9939], ["Mo", "2a", 0.4259, 0.6681, 0.4849], ["Se", "2a", 0.0429, 0.8792, 0.8822], ["O", "2a", 0.1622, 0.3446, 0.9532], ["O", "2a", 0.2018, 0.6987, 0.8757], ["O", "2a", 0.2207, 0.5145, 0.5447], ["O", "2a", 0.2507, 0.8475, 0.4551], ["O", "2a", 0.2667, 0.9731, 0.0444], ["O", "2a", 0.304, 0.1872, 0.3297], ["O", "2a", 0.4735, 0.1173, 0.7305]]}}, "measured": ["Measured at 293 K: a = 5.181 Å, b = 8.324 Å, c = 7.154 Å and β = 98.41° (Nguyen et al., Inorganic Chemistry, 2011; COD 4325286). The relaxed volume is 3.3% larger. In the measured cell, the relaxed fractional coordinates put every atom within 0.18 Å of its measured place."], "notes_on_the_results": {"notes": ["Relaxed Zn₂MoO₄(SeO₃): space group P2_1, 22 atoms in the primitive cell, 14.32 Å³ per atom, 4.40 g/cm³", "Neighbours: Zn1 has 6 O at 1.96 to 2.32 Å [ZnO₆ octahedron, uneven bonds, angles 69 to 104°]. Zn2 has 4 O at 1.94 to 1.99 Å [ZnO₄ tetrahedron, angles 99 to 123°]. Mo has 4 O at 1.75 to 1.79 Å [MoO₄ tetrahedron]. Se has 3 O (1 at 1.73 and 2 at 1.74 Å) [SeO₃ trigonal pyramid]. O1 and O2 have 1 Se at 1.73 to 1.74 Å and 2 Zn (1 at 1.95 to 1.96 and 1 at 2.22 to 2.32 Å). O3, O4, O6 and O7 have 1 Mo at 1.75 to 1.79 Å and 1 Zn at 1.94 to 2.05 Å (Mo–O–Zn 121 to 151°). O5 has 1 Se at 1.74 Å and 2 Zn at 1.99 and 2.12 Å. The shortest Zn–Mo distance is 3.34 Å and Zn–Zn 3.53 Å.", "Elemental O couldn't be calculated in AM05, so there is no formation energy.", "Magnetism: no moments survive from a start with parallel spins.", "Band gap (AM05): 3.77 eV, indirect, from a point near k = (0, 0.22, 0) to Γ. At their nearest, the two edges' k-points lie 0.16 Å⁻¹ apart. The least direct gap is 3.79 eV, at Γ. Here k is in the reciprocal axes of the conventional cell."]}, "run_times": {"this_calculation": ["The learned potential PET-MAD, first guess at the structure, which DFT may not use (22 atoms): 18 s on 4 vCPUs (AMD EPYC).", "VASP, AM05 single point, 2 runs (22 atoms): 67 s (20 k-points, spin-polarised, light settings) and 2.5 min (72 k-points) on 32 vCPUs.", "The learned potential PET-OMat, finite-difference Hessian to precondition DFT's relaxation (22 atoms): 11 s on 4 vCPUs (AMD EPYC).", "VASP, AM05 relaxation (22 atoms, 20 k-points, 6 steps): 3.6 min on 32 vCPUs (AMD EPYC).", "VASP, AM05 single point with band energies (22 atoms, 36 k-points, bands at 117 k-points): 5.8 min on 32 vCPUs (AMD EPYC).", "Together these used 7.0 vCPU-hours."]}}